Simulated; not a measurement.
{"formula": "SrCu4S3", "space_group": "Cmcm", "property": "relaxed structure and formation energy", "method": {"name": "r²SCAN", "program": "dft", "known_error": "On compounds other than oxides and halides in our tests, it missed measured formation enthalpies by 0.06 eV per atom and volumes by 1.6% on average. Its competing phases and elements may have used any of our builds. Put on one zero, their energies agreed within 0.13 meV per atom in nine of ten, but about one magnetic run in fifty ended in another state."}, "notes": ["A learned potential took the relaxation's first steps, and DFT finished it. No distortion of lower symmetry was looked for, except any that an order of spins or orbitals brings, so the crystal may be unstable against one.", "The hull is built from a list of measured and predicted phases of these elements, in the same method. Most of those were relaxed by a learned potential and then loosely by DFT, which in a few left the potential's cell as it was.", "In our tests the cohesive energies of 22 transition metals missed by 0.4 eV per atom on average, and a compound carries its elements' errors in proportion.", "A label such as Cu1 counts that element's sites, in the structure's order.", "The formation energy is relative to fcc Sr (ferromagnetic in r²SCAN, unlike the real metal; the moments lower that metal by about 8 meV per Sr atom), fcc Cu and orthorhombic S₈.", "Our list of phases has no other structure of this formula, so none was compared.", "r²SCAN puts Cu's and Ag's filled d levels too high, so such a compound's gap is typically 0.6 to 1.1 eV too narrow, and can close."], "caution": "Some of these results are doubtful; see the notes after them.", "structure": {"cell": {"a": 3.881, "b": 14.119, "c": 9.963}, "sites": [["Sr", "4c", 0, 0.2443, 0.25], ["Cu", "8f", 0, 0.0018, 0.6263], ["Cu", "8f", 0, 0.4055, 0.5168], ["S", "4c", 0, 0.5666, 0.25], ["S", "8f", 0, 0.1549, 0.5595]], "relaxed_in": "r²SCAN", "before_relaxation": {"source": "a guess, made by putting other elements into another crystal's structure, and relaxing or resizing it with learned potentials", "space_group": "Cmcm", "cell": {"a": 3.874, "b": 14.225, "c": 9.943}, "sites": [["Sr", "4c", 0, 0.243, 0.25], ["Cu", "8f", 0, 0.0021, 0.6272], ["Cu", "8f", 0, 0.4046, 0.5172], ["S", "4c", 0, 0.5692, 0.25], ["S", "8f", 0, 0.154, 0.5615]]}}, "values": {"formation_energy_eV_per_atom": -0.751, "energy_above_hull_meV_per_atom": 32, "cohesive_energy_eV_per_atom": 4.03, "band_gap_eV": 0.19, "gap_is_direct": false, "least_direct_gap_eV": 0.47, "density_g_per_cm3": 5.33, "volume_Å3_per_atom": 17.06, "magnetic_order": "none", "dimensions_of_bonding": 3, "is_polar": false, "nearest_neighbours_Å": {"Cu–S": 2.25, "Sr–S": 3.06}, "neighbours": {"Sr": "8 S (4 at 3.06, 2 at 3.17 and 2 at 3.33 Å)", "Cu1": "3 S (1 at 2.26 and 2 at 2.49 Å) and 6 Cu at 2.46 to 2.74 Å [1 more S at 2.88 Å]", "Cu2": "3 S (2 at 2.25 and 1 at 2.36 Å) and 5 Cu (2 at 2.61, 1 at 2.69 and 2 at 2.74 Å)", "S1": "6 Cu (2 at 2.36 and 4 at 2.49 Å) and 2 Sr at 3.17 Å", "S2": "3 Cu (2 at 2.25 and 1 at 2.26 Å) and 3 Sr (2 at 3.06 and 1 at 3.33 Å)"}, "shortest_distances_of_other_pairs_Å": {"Sr–Cu": 3.5, "Sr–Sr": 3.88}, "lowest_mixture_of_other_formulas": [{"formula": "Cu3S2", "space_group": "P-42_1m", "share_of_atoms": 0.625, "formation_energy_eV_per_atom": -0.267, "structure_is_by_analogy": true}, {"formula": "SrS", "space_group": "Fm-3m", "share_of_atoms": 0.25, "formation_energy_eV_per_atom": -2.464, "structure_is_from": "the Materials Project"}, {"formula": "Cu", "share_of_atoms": 0.125}], "energy_above_that_mixture_meV_per_atom": 32}, "notes_on_the_results": {"notes": ["With a gap as narrow as this crystal's, r²SCAN can put the wrong valley lowest, as it does in Ge.", "Through its 8 S, Sr shares faces with 2 Sr, edges with 4 Sr and 8 Cu, and corners with 14 Cu. Through its 3 S, Cu1 shares edges with 1 Sr and 1 Cu, and corners with 5 Sr and 10 Cu (Cu–S–Cu 65 to 134°). Through its 3 S, Cu2 shares edges with 3 Sr, and corners with 2 Sr and 9 Cu (Cu–S–Cu 65 to 161°).", "The relaxed crystal is itself among the listed phases, one built by analogy with a form of BaCu₄S₃.", "No moments survive from a start with parallel spins.", "The band gap is indirect, from Γ to the zone-boundary point k = (0, 1, 0). The least direct gap lies at a point near k = (0, 0.89, 0). Here k is in the reciprocal axes of the conventional cell."]}, "run_times": {"relaxation_and_ground_state": ["The learned potential PET-MAD, first guess at the structure, which DFT may not use (16 atoms): 12 s on 4 vCPUs (AMD EPYC).", "r²SCAN single point, 5 runs (16 atoms): from 18 s (48 k-points, spin-polarised) to 29 s (192 k-points) on 4 vCPUs (AMD EPYC), summing to 1.8 min.", "r²SCAN relaxation (16 atoms, 80 k-points, 5 steps): 14 s on 16 vCPUs (AMD EPYC).", "r²SCAN single point with band energies (16 atoms, 96 k-points, bands at 99 k-points): 17 s on 16 vCPUs (AMD EPYC).", "r²SCAN single point with band energies, 2 runs (16 atoms, 96 k-points): 20 s (bands at 7 k-points) and 26 s (bands at 8 k-points) on 4 vCPUs (AMD EPYC).", "Together these used 19 vCPU-minutes."]}}